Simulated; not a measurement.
{"step": "Si–H → bare Si + H in a nearby bond, in a cell of charge +1", "site": "a dangling bond on Si, backed by three Si", "place": "0.9 Å into the Si from interface 1, the upper (001) face of Si under Al₂O₃", "stack": "Al₂O₃ on Si(001)", "series": ["H that leaves one passivated site, to end in a nearby bond (at H108, a dangling bond on Si, backed by three Si) in a stack of Al₂O₃ on Si(001), by the charge", "the step X–H → bare X + H in a nearby bond, in a cell of charge +1 (X is the site's own atom), at the dangling bonds in a stack of Al₂O₃ on Si(001)"], "model": "The clean cell has 255 atoms and is 10.9 × 10.9 Å in the plane. It repeats 17 Å of Si and 15 Å of amorphous Al₂O₃, with no vacuum. The cell is a periodic stack of 17 Å of Si(001), at its own r²SCAN lattice in the plane, and 15 Å of amorphous Al₂O₃, of about 3.2 g/cm³. The channel's two faces have 24 Si–O and 4 Si–H bonds, and 2 Si–Si between their own atoms. The film has just enough oxygen to close every shell. The learned potentials NEP89 and PET-MAD melted the film and cooled it over about 110 ps, with restraints that kept the faces' chosen bonds, the layers and a small dipole, and kept it from crystallising. It was chosen from several such quenches for a clean gap and a weak field in the channel, in r²SCAN. r²SCAN made and undid 12 defects in it, to let it settle, and relaxed its atoms and its period. A real interface has many local structures, and this is only one model. The disorder of so small a cell leaves a built-in field of about 0.7 V/nm in the film, in HSE06, which shifts its levels with depth.", "method": "Plane-wave PAW DFT in our DFT code, with waves that fade out about a cutoff of 510 eV and end at 561, the one k-point (¼, ¼, ¼) and 0.01 eV of Gaussian smearing. A model of springs sketched routes for this step, with its possible partners and the sides from which they meet. A learned potential followed those, and proposed 4 routes. The meta-GGA r²SCAN took a single point at each one's top, and relaxed the ends of each, with all atoms free in a fixed lattice. It ran a climbing-image nudged elastic band of five inner images on 2 of them, and the one with about the lowest top is given, with a preference for the named bonds and for low ends. The screened hybrid HSE06 then relaxed that route's ends and band again. The values in the double range-separated hybrid HISS are single points on HSE06's structures. A charge's periodic images are removed by this study's own solution of Komsa and Pasquarello's model for layered dielectrics. A band edge is the bulk's in the same functional, lined up by the potential in its layer. Every functional's start, top and end were solved with a search for lower electronic states. This is one step at one site of one model, and another mechanism can be lower. The energies have no vibrations, tunnelling or temperature.", "known_errors": "Against 10 measured activation energies of H₂'s reaction with dangling bonds and of the H's loss, with zero-point terms, HSE06 was 0.35 eV off on average (16% of their size). That missed our marks, but beat predicting no change between like cases. The others' mean misses were: HISS 0.36 eV (17%), r²SCAN 0.39 eV (18%). At the Si and Ge of a channel, its barriers counted from H₂ in the gas were on average 0.33 eV too low (21%), and its energies to free an H atom 0.48 eV too high (18%). Some of the measured barriers count from H₂ dissolved in the oxide, which could move that first error by 0.1 eV (6%) either way. Those are all in Si, SiGe, SiC or SiO₂, and no other material's, passivant's or step's energy was checked. This stack's HSE06 barrier for holes from Si into amorphous Al₂O₃, as a mean over its interfaces, is 0.44 eV (14%) under the median of 4 laboratories' measurements, which span 0.8 eV. This stack's HSE06 barrier for electrons from the valence edge of Si into amorphous Al₂O₃, as a mean over its interfaces, is 0.74 eV (22%) under the median of 2 laboratories' measurements. In 162 cases drawn at random, a wider search from another seed found a top over 0.1 eV lower in r²SCAN for 11, by up to 1.05 eV (65% of its barrier). In 124 cases, VASP's r²SCAN barrier on the same structures differed by 0.01 eV on average (0.9%).", "notes": ["In r²SCAN another route's end, with the products placed otherwise, lies 0.21 eV under this one's, so the barrier from there is that much higher.", "In HSE06, HISS and r²SCAN the start has a hole in the stack's own bands, or on atoms further from the site. Its energy then may depend on this thin cell, so no barrier or reaction energy uses it."], "conventions": "The reaction energy is the end's less the start's. Each is this route's own local minimum, with the reactants or the products side by side, and their lowest form can lie well under it. Atoms keep their numbers in the clean stack, but for added ones and the site's own H, which follow those, and z runs across the layers. Each near atom is given in one periodic image, so a bond may cross the cell's edge. An IAO charge is an atom's charge in our DFT code's intrinsic atomic orbitals. This thin cell's gap is wider than the bulk's, so it can hold a carrier on atoms that it would leave in a thick layer.", "bonds_in_HSE06": {"broken": ["Si91–Si100", "Si97–H256"], "formed": ["Si91–H256", "Si100–H256"]}, "reverse_barrier_eV": {"HSE06": 0.46, "HISS": 0.61, "r²SCAN": 0.41}, "eV over the neutral passivated site alone and a hole at the valence edge of Si": {"top": {"HSE06": 1.82, "HISS": 1.86, "r²SCAN": 1.93}, "end": {"HSE06": 1.36, "HISS": 1.25, "r²SCAN": 1.53}}, "paths": {"HSE06": {"distance_along_it_angstrom": [0.0, 0.66, 1.25, 1.88, 2.53, 3.09, 3.7], "uncorrected_energy_eV": [0.0, 0.17, 0.66, 1.23, 1.6, 1.26, 1.14], "lengths_angstrom": {"Si91–Si100": [2.34, 2.36, 2.36, 2.34, 2.47, 2.68, 2.92], "Si91–H256": [3.18, 2.88, 2.48, 1.86, 1.59, 1.58, 1.57], "Si97–H256": [1.49, 1.49, 1.49, 1.59, 2.06, 2.55, 2.79], "Si100–H256": [4.15, 3.62, 3.18, 2.79, 2.16, 1.69, 1.61]}}, "r²SCAN": {"distance_along_it_angstrom": [0.0, 0.55, 1.21, 1.87, 2.49, 3.13, 3.69], "uncorrected_energy_eV": [0.0, 0.1, 0.6, 1.37, 1.68, 1.36, 1.27], "lengths_angstrom": {"Si91–Si100": [2.34, 2.34, 2.36, 2.34, 2.46, 2.72, 2.93], "Si91–H256": [3.19, 2.98, 2.52, 1.88, 1.59, 1.58, 1.56], "Si97–H256": [1.49, 1.49, 1.49, 1.58, 2.05, 2.59, 2.8], "Si100–H256": [4.16, 3.75, 3.18, 2.75, 2.16, 1.67, 1.61]}}}, "hydrogen's_vibrations_in_r²SCAN": {"moving_atoms_with_all_others_held": ["H256"], "harmonic_modes_per_cm": {"start": [613, 711, 2163], "top": ["710i", 675, 1602], "end": [539, 994, 2065]}, "zero_point_energy_to_add_eV": {"barrier": {"H": -0.075, "D": -0.053}, "reverse_barrier": {"H": -0.082, "D": -0.058}, "reaction_energy": {"H": 0.007, "D": 0.005}}}, "rates": {"about": "Estimates as (kT/h) exp(−barrier/kT), with any zero-point term above, and with no entropy or tunnelling. They are for atoms that already lie as at that end, so the supply of a reactant isn't in them. A barrier under 0.15 eV has none, nor has a path with no top between its ends, or an end that is held or that lies over a dip. The isotope ratio is from the harmonic partition functions of the modes above. An error of 0.1 eV is a factor of 18 at 125 °C, and of 6 at 400 °C.", "reverse at 125 °C": {"log10_per_second": {"HSE06": 8.1, "HISS": 6.2, "r²SCAN": 8.8}, "spread_in_decades": 2.6, "rate_over_that_with_D_for_every_moving_H": 2.2}, "reverse at 400 °C": {"log10_per_second": {"HSE06": 10.3, "HISS": 9.2, "r²SCAN": 10.7}, "spread_in_decades": 1.5, "rate_over_that_with_D_for_every_moving_H": 1.7}}, "electrons_in_HSE06": {"gap of Si, eV": 1.13, "start": {"iao_charges": {"H256": -0.05, "Si97": 0.08, "Si91": -0.09, "Si100": 1.11}, "hirshfeld_spins": {"Si74": 0.02, "Si100": 0.02, "Si92": 0.02, "Si84": 0.02}}, "top": {"iao_charges": {"H256": 0.08, "Si97": 0.02, "Si91": -0.01, "Si100": 1.15}, "hirshfeld_spins": {"Si97": 0.42}, "localised orbitals over the valence edge of Si": [{"eV": -0.6, "spin": "up", "filling": 1.0, "largest_shares": {"Si97": 0.27, "Si91": 0.04}}, {"eV": 0.5, "spin": "down", "filling": 0.0, "largest_shares": {"Si97": 0.25, "Si91": 0.07, "H256": 0.05, "Si100": 0.05}}]}, "end": {"iao_charges": {"H256": -0.12, "Si97": -0.01, "Si91": 0.19, "Si100": 1.28}, "hirshfeld_spins": {"Si97": 0.47}, "localised orbitals over the valence edge of Si": [{"eV": -0.79, "spin": "up", "filling": 1.0, "largest_shares": {"Si97": 0.26, "Si81": 0.04, "Si94": 0.04}}, {"eV": 0.56, "spin": "down", "filling": 0.0, "largest_shares": {"Si97": 0.34, "Si98": 0.06, "Si91": 0.06}}]}}, "ends_in_HSE06": {"start": [{"atom": "H256", "bonds_angstrom": {"Si97": 1.487}}, {"atom": "Si97", "bonds_angstrom": {"H256": 1.487, "Si94": 2.313, "Si91": 2.316, "Si98": 2.391}, "bond_angles_degrees": [103.3, 105.8, 106.3, 106.7, 111.6, 121.5]}, {"atom": "Si91", "bonds_angstrom": {"Si97": 2.316, "Si82": 2.329, "Si83": 2.338, "Si100": 2.345}, "bond_angles_degrees": [93.8, 102.1, 110.4, 115.8, 116.0, 119.4]}, {"atom": "Si100", "bonds_angstrom": {"O111": 1.597, "O105": 1.65, "Si92": 2.331, "Si91": 2.345}, "bond_angles_degrees": [104.3, 104.6, 105.2, 110.5, 113.8, 118.0]}], "end": [{"atom": "H256", "bonds_angstrom": {"Si91": 1.566, "Si100": 1.614}, "bond_angles_degrees": [133.5]}, {"atom": "Si97", "bonds_angstrom": {"Si91": 2.289, "Si94": 2.29, "Si98": 2.377}, "bond_angles_degrees": [107.3, 109.6, 114.3]}, {"atom": "Si91", "bonds_angstrom": {"H256": 1.566, "Si97": 2.289, "Si82": 2.32, "Si83": 2.331}, "bond_angles_degrees": [90.7, 97.9, 101.5, 112.4, 123.2, 124.6]}, {"atom": "Si100", "bonds_angstrom": {"O111": 1.577, "O105": 1.611, "H256": 1.614, "Si92": 2.273}, "bond_angles_degrees": [92.1, 98.7, 110.0, 113.8, 118.9, 121.9]}]}, "near_atoms_in_HSE06_angstrom": {"start": {"H256": [-1.3, 1.37, 1.01], "Si91": [0.01, -0.14, -1.47], "Si97": [-0.98, 1.68, -0.41], "Si100": [1.25, -1.67, -0.2], "O216": [0.06, 0.22, 2.46], "O111": [2.16, -1.1, 0.98], "O105": [0.14, -2.79, 0.3], "Al127": [0.18, 1.93, 2.49], "Si82": [1.43, 1.19, -2.75], "Si83": [-1.44, -1.53, -2.65], "Si98": [0.72, 3.36, -0.24], "O109": [0.75, 3.43, 1.41], "Al137": [2.31, -1.55, 2.64], "O248": [0.82, -2.34, 3.17], "Si99": [-0.91, -4.01, -0.05], "Si94": [-2.83, 2.73, -1.3], "O115": [-3.79, -1.05, 1.57], "Si92": [2.73, -2.85, -1.56], "O205": [-1.09, 3.13, 2.86], "O139": [-2.15, -0.18, 3.99], "Si73": [-0.03, 2.6, -4.01], "O245": [-3.54, 1.69, 2.79], "Si80": [-2.8, -0.12, -3.97], "Si81": [-1.48, 4.02, -2.75], "Al169": [-2.49, 2.67, 3.82], "H114": [3.5, -4.46, 0.96], "Si103": [4.27, -3.9, -0.16]}, "top, those over 0.1 Å from the start": {"H256": [0.0, 0.0, 0.0], "Si91": [0.0, -0.13, -1.59], "Si97": [-0.87, 1.77, -0.56], "O216": [-0.08, 0.27, 2.33]}, "end, those over 0.1 Å from the start": {"H256": [0.63, -0.49, -0.44], "Si91": [-0.17, 0.05, -1.67], "Si97": [-0.99, 1.78, -0.4], "Si100": [1.39, -1.89, -0.13], "O216": [-0.03, 0.26, 2.36], "O111": [2.25, -1.23, 1.02], "Si92": [2.75, -2.87, -1.66]}}, "other_routes_in_r²SCAN": ["Its top lies 0.17 eV over the given one's."], "run_times": ["r²SCAN relaxation in our DFT code (255 atoms): 63 s on 16 vCPUs (AMD EPYC).", "r²SCAN single point with a search for lower states in our DFT code, 4 runs (255 atoms): 123 to 337 s each on 16 vCPUs (AMD EPYC, Intel Xeon).", "sketches of the reaction's routes from a model of springs: 3 s on 2 vCPUs (Intel Xeon).", "searches for saddles and their ends with a learned potential, and not DFT (255 atoms): 37 s on one shared H100.", "r²SCAN single point in our DFT code, 4 runs (255 atoms): 83 to 275 s each on 16 vCPUs (AMD EPYC, AMD EPYC 9755, Intel Xeon).", "r²SCAN relaxation of a reaction's end in our DFT code, 8 runs (255 atoms): 174 to 321 s each on 16 vCPUs (AMD EPYC, Intel Xeon).", "r²SCAN elastic band in our DFT code, 2 runs (255 atoms): 1,226 to 1,932 s each on 16 vCPUs (AMD EPYC, Intel Xeon).", "HSE06 relaxation in our DFT code (255 atoms): 289 s on 16 vCPUs (AMD EPYC).", "HSE06 single point with a search for lower states in our DFT code, 4 runs (255 atoms): 433 to 1,693 s each on 32 vCPUs (AMD EPYC, Intel Xeon).", "HSE06 relaxation of a reaction's end in our DFT code, 2 runs (255 atoms): 345 to 1,280 s each on 16 vCPUs (AMD EPYC, AMD EPYC 9755).", "HSE06 elastic band in our DFT code (255 atoms): 5,256 s on 32 vCPUs (AMD EPYC).", "HISS single point with a search for lower states in our DFT code, 4 runs (255 atoms): 512 to 970 s each on 32 vCPUs (AMD EPYC, AMD EPYC 9755).", "r²SCAN displacements of hydrogen in our DFT code, 3 runs (255 atoms): 268 to 1,427 s each on 16 vCPUs (AMD EPYC, Intel Xeon)."]}